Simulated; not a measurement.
{"formula": "Mn2Co", "space_group": "Imma", "property": "magnetic ground state among collinear orders", "method": {"name": "r²SCAN", "program": "dft", "known_error": "On metals of V to Ni other than oxides and halides in our tests, it told rightly whether a magnet has a net moment or is an antiferromagnet in 82 of 96, made strong magnets' net moments 14% too large on average, and gave moments to 13 of 22 that have no magnetic order. Its competing phases and elements may have used one too. Put on one zero, their energies agreed within 0.13 meV per atom in nine of ten, but about one magnetic run in fifty ended in another state."}, "notes": ["The moments are spins alone, and a site's is that within a sphere whose radius is about 0.4 of its atom's shortest bond.", "A label such as Mn4 counts that element's sites, in the structure's order.", "The polarisation is averaged over about 0.1 eV.", "Moments that are too large can reverse the polarisation's sign, as they do in iron.", "r²SCAN puts the magnetic metals Cr, Fe and Co too low in energy beside many of their compounds, so one that has been made can seem unstable, most of all where that element is among its competing phases.", "In our tests r²SCAN made most magnetic metals' net moments too large, a few by over half. A weak moment can be several times too large, and even a large one may not be real.", "r²SCAN's large moments on Mn made several metals' volumes over 5% too large in our tests."], "caution": "Some of these results are doubtful; see the notes after them.", "values": {"magnetic_order": "ferrimagnetic", "kind_of_order_is_decided_in_this_method": true, "net_moment_μB_per_formula_unit": 4.96, "magnetisation_T": 1.53, "site_moments_μB": {"Mn4": 3.39, "Mn3": -3.42, "Mn1": 3.35, "Mn2": 3.41, "Co1": 1.63, "Co2": 1.83}, "spin_polarisation_at_fermi_level_percent": 32, "list_of_orders_from_another_structure_or_filling": [{"order": "spins opposed in none of the Co–Mn pairs at 2.59 Å, all of the Mn–Mn pairs at 2.60 Å, all at 2.67 Å, all of the Co–Mn pairs at 2.68 Å, half at 2.72 Å and none of the Mn–Mn pairs at 6.26 Å", "energy_meV_per_magnetic_atom": -103}, {"order": "spins opposed in none of the Co–Mn pairs at 2.59 Å, all of the Mn–Mn pairs at 2.60 Å, all at 2.67 Å, all of the Co–Mn pairs at 2.68 Å, half at 2.72 Å and all of the Mn–Mn pairs at 6.26 Å", "energy_meV_per_magnetic_atom": -100}, {"order": "spins opposed in none of the Co–Mn pairs at 2.59 Å, all of the Mn–Mn pairs at 2.60 Å, all at 2.67 Å, all of the Co–Mn pairs at 2.68 Å, all at 2.72 Å and all of the Mn–Mn pairs at 6.26 Å (1.4 μB on Co)", "energy_meV_per_magnetic_atom": -95}, {"order": "the ground state's order (spins opposed in none of the Co–Mn pairs at 2.59 Å, all of the Mn–Mn pairs at 2.60 Å, none at 2.67 Å, none of the Co–Mn pairs at 2.68 Å, half at 2.72 Å and none of the Mn–Mn pairs at 6.26 Å)", "energy_meV_per_magnetic_atom": -78}, {"order": "spins opposed in all of the Co–Mn pairs at 2.59 Å, none of the Mn–Mn pairs at 2.60 Å, all at 2.67 Å, none of the Co–Mn pairs at 2.68 Å, none at 2.72 Å and all of the Mn–Mn pairs at 6.26 Å (0.8 μB on Co)", "energy_meV_per_magnetic_atom": -17.9}, {"order": "parallel spins", "energy_meV_per_magnetic_atom": 0}]}, "structure": {"cell": {"a": 3.036, "b": 4.058, "c": 24.491}, "sites": [["Mn", "4e", 0, 0.25, 0.0379], ["Mn", "4e", 0, 0.25, 0.2063], ["Mn", "4e", 0, 0.25, 0.3765], ["Mn", "4e", 0, 0.25, 0.8753], ["Co", "4e", 0, 0.25, 0.5431], ["Co", "4e", 0, 0.25, 0.7103]], "relaxed_in": "r²SCAN", "starting_structure": "a calculated one from the Alexandria database"}, "ground_state": {"method": "r²SCAN", "program": "dft", "energy_above_hull_meV_per_atom": 120}, "notes_on_the_results": {"notes": ["By their coarse meshes of k-points, the list's energies can be several meV off.", "The runs in the list of orders had another structure, spin state or filling of the orbitals than the ground state, so their energies don't measure the coupling of its spins.", "The crystal's relaxation moved far from the starting structure.", "The crystal's relaxation began in space group I4_1/amd with 12 atoms in the primitive cell, and didn't keep that symmetry.", "The crystal lies 120 meV per atom above another structure of this formula, one from our own calculations in space group I4/mmm.", "Spins are parallel out to 2.51 Å, and opposed in all of the Mn2–Mn3 pairs at 2.53 Å and in all of the Mn3–Mn4 pairs at 2.53 Å.", "This is the lowest state found from 76 collinear starts. The list's distances and energies, per Mn or Co atom, are from rougher runs with fewer k-points, on the structure to which parallel spins first relaxed. With the two compared states relaxed and with the full k-points, this state lies 160 meV per Mn or Co atom below parallel spins. The order that is lowest in the list was relaxed too, and ended clearly higher. The list leaves out further states, from −91 up.", "This order ends lower than in the list, after a relaxation that strains the crystal by up to 18.9% and shifts atoms by up to 0.09 Å.", "Parallel spins gain 50 meV per Mn or Co atom by a distortion that changes the crystal's symmetry, to which an opposed order led, and the comparison allows for that."]}}